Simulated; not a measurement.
{"formula": "Mg2Ga2Al3", "space_group": "Cmmm", "property": "orbital make-up of the electronic states", "method": {"name": "r²SCAN, with Löwdin's projections of the states", "program": "our DFT code", "known_error": "In our tests on 61 crystals, our DFT code and VASP agreed within 0.05 eV on a centre and 1 point on a share nine times in ten, but another choice of orbitals often changes a share by 10 to 60% of itself, and typically moves a centre by 0.1 eV, or by 0.3 for an early metal's d and 0.7 for a metal's p."}, "notes": ["Our DFT code projects the states on free atoms' orbitals, made orthogonal by Löwdin's method, and our own script averages over energy, so counts and shares are approximate.", "A shell's centre is the mean energy of the middle 80% of its filled states, over all its element's atoms, and its marks are the means around their 10% and 90% points. Its count includes its share of the bonds, so a formally empty shell has one too.", "Energies are from the Fermi level, and states are counted down to −17 eV. A shell may have gaps between its marks, so its centre is a mean and needn't be a level. Weight in a distant band can pull a mark far out, and the centre too.", "Densities of states are of both spins, and are converged to about 5%, except beside narrow peaks and in dips. Those at the Fermi level are averaged over about 0.1 eV, so beside a steep edge they take in its tail.", "The rest of the states lies in shells that aren't named, such as most elements' outer s, or in no orbital, as between the atoms. Most metals' empty p shells aren't projected on, so their neighbours' counts and shares take in part of that weight."], "structure": {"cell": {"a": 4.117, "b": 19.847, "c": 3.014}, "sites": [["Mg", "4i", 0, 0.1487, 0], ["Ga", "4j", 0, 0.2905, 0.5], ["Al", "2a", 0, 0, 0], ["Al", "4j", 0, 0.4315, 0.5]], "relaxed_in": "r²SCAN", "starting_structure": "a calculated one from the Alexandria database"}, "values": {"filled_shells": {"Ga 4s": {"electrons_per_atom": 1.3, "centre_eV": -6.33, "lower_mark_eV": -9.9, "upper_mark_eV": -1.5}, "Ga 4p": {"electrons_per_atom": 2.5, "centre_eV": -3.63, "lower_mark_eV": -8.2, "upper_mark_eV": -0.7}, "Al 3p": {"electrons_per_atom": 2.3, "centre_eV": -3.94, "lower_mark_eV": -8.2, "upper_mark_eV": -0.8}}, "states_at_the_fermi_level_per_eV_per_atom": 0.34, "mean_states_per_eV_per_atom_in_ranges_from_the_fermi_level": {"−1.5 to 0 eV": 0.34, "−0.3 to 0 eV": 0.33, "0 to 0.3 eV": 0.35, "0 to 1.5 eV": 0.36}, "shares_at_the_fermi_level_percent": {"Al 3p": 37, "Ga 4p": 28, "Ga 4s": 7, "the rest": 28}, "states_at_the_fermi_level_per_eV_per_atom_of_its_element": {"Ga 4s": 0.079, "Ga 4p": 0.33, "Al 3p": 0.29}}, "ground_state": {"method": "r²SCAN", "program": "our DFT code", "energy_above_hull_meV_per_atom": 73, "magnetic_order": "none"}, "notes_on_the_results": {"notes": ["Within 1.5 eV of the Fermi level the density of states, per eV and atom and averaged over about 0.1 eV, is highest (0.39) at +0.90 eV. Within 1.5 eV of the Fermi level it is lowest (0.33) at −0.10 eV."]}, "run_times": {"this_property": ["Our DFT code, r²SCAN single point with density of states (7 atoms, 972 k-points, 5,632-point k-mesh for the density of states): 12 s on 16 vCPUs (AMD EPYC)."]}}